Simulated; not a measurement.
{"formula": "Cs2MnI5", "space_group": "P4/mmm", "property": "orbital make-up of the electronic states", "method": {"name": "r²SCAN+U+rVV10 (U = 1.7 eV on Mn), with Löwdin's projections of the states", "program": "our DFT code", "known_error": "In our tests on eleven compounds of Cr to Ni, VASP's U, which acts on other orbitals than our DFT code's, gave the d states 1 to 9 points more of the valence edge, in one made the lowest empty state another band's, and moved the d states' centre up by up to 0.4 eV and the anion's p down by up to 0.6 in the five where those were compared, while another choice of orbitals often changes a share by 10 to 60% of itself."}, "notes": ["Our DFT code projects the states on free atoms' orbitals, made orthogonal by Löwdin's method, and our own script averages over energy, so counts and shares are approximate.", "A shell's centre is the mean energy of the middle 80% of its filled states, over all its element's atoms, and its marks are the means around their 10% and 90% points. Its count includes its share of the bonds, so a formally empty shell has one too.", "Energies are from the Fermi level, and states are counted down to −12 eV, or −17 for Cs 5p and I 5p. A shell may have gaps between its marks, so its centre is a mean and needn't be a level. Weight in a distant band can pull a mark far out, and the centre too.", "The U lowers the filled states of the shell that it acts on and raises the empty ones, so these figures depend on its size.", "Densities of states are of both spins, and are converged to about 5%, except beside narrow peaks and in dips. Those at the Fermi level are averaged over about 0.1 eV, so beside a steep edge they take in its tail.", "The empty d shell of Cs isn't projected on, though those of Ca, Sr and Ba are. So the other atoms' figures take in part of that weight, and can read up to about a fifth higher than they would beside one of those three.", "The rest of the states lies in shells that aren't named, such as most elements' outer s, or in no orbital, as between the atoms. Most metals' empty p shells aren't projected on, so their neighbours' counts and shares take in part of that weight.", "These states are calculated without spin–orbit coupling, which would split Cs 5p and I 5p.", "The remaining notes are on the crystal's structure and ground state.", "r²SCAN+U+rVV10 can choose the wrong magnetic order, or give one to a crystal that really has none."], "caution": "The crystal's structure or ground state is in some doubt; see the notes after the results.", "values": {"filled_shells": {"Cs 5p": {"electrons_per_atom": 6.0, "centre_eV": -7.69, "lower_mark_eV": -7.8, "upper_mark_eV": -7.6}, "Mn 3d": {"electrons_per_atom": 5.3, "centre_eV": -4.22, "lower_mark_eV": -4.6, "upper_mark_eV": -2.2}, "I 5p": {"electrons_per_atom": 5.5, "centre_eV": -1.59, "lower_mark_eV": -3.3, "upper_mark_eV": -0.5}}, "states_at_the_fermi_level_per_eV_per_atom": 0.34, "mean_states_per_eV_per_atom_in_ranges_from_the_fermi_level": {"−1.5 to 0 eV": 1.19, "−0.3 to 0 eV": 0.46, "0 to 0.3 eV": 0.28, "0 to 1.5 eV": 0.083}, "shares_at_the_fermi_level_percent": {"I 5p": 91, "Mn 3d": 7, "the rest": 1}, "states_at_the_fermi_level_per_eV_per_atom_of_its_element": {"Mn 3d": 0.19, "I 5p": 0.49}}, "structure": {"cell": {"a": 7.944, "c": 5.752}, "sites": [["Cs", "2e", 0, 0.5, 0.5], ["Mn", "1a", 0, 0, 0], ["I", "1b", 0, 0, 0.5], ["I", "4j", 0.2498, 0.2498, 0]], "relaxed_in": "r²SCAN+U+rVV10 (U = 1.7 eV on Mn)", "starting_structure": "a calculated one, made by putting other elements into a structure from the Materials Project or the Crystallography Open Database and relaxing it with the learned potential PET-OMat"}, "ground_state": {"method": "r²SCAN+U+rVV10", "program": "our DFT code", "energy_above_hull_meV_per_atom": 75, "magnetic_order": "ferromagnetic"}, "notes_on_the_results": {"notes": ["Within 1.5 eV of the Fermi level the density of states, per eV and atom and averaged over about 0.1 eV, is highest (1.70) at −1.30 eV. It stays above half of that from −2.78 to −0.38 eV, which reaches beyond those 1.5 eV. Within 1.5 eV of the Fermi level it is lowest (0.000) at the upper end of that range.", "The remaining notes are on the crystal's structure and ground state.", "The electrons with a U may settle in several states, and this is the lowest that a search found in this cell.", "The crystal comes out as a metal with its U, which suits insulators: a U favours moments, and an order of charges or orbitals that would open a gap can be missed."]}, "run_times": {"this_property": ["Our DFT code, r²SCAN+U+rVV10 single point with density of states (8 atoms, 150 k-points, 972-point k-mesh for the density of states, spin-polarised): 89 s on 16 vCPUs (Intel Xeon)."]}}